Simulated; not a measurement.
{"formula": "Y4GeO8", "space_group": "Pnma", "property": "point defect", "of": {"defect": "Y vacancy", "site": ["Y", "4c", 0.2157, 0.25, 0.0289]}, "method": {"name": "HSE06 supercell at one k-point, with the atoms held where r²SCAN left them after a search in PBEsol, and corrected for its size", "program": "VASP 6.6.1, with our DFT code for the band gap and the permittivities, and pydefect 0.10.1 for the correction", "known_error": "This sort of defect wasn't checked systematically, but donors' levels deeper than 0.1 eV were 0.3 eV from measured ones on average, and anion vacancies' 0.5 eV; it binds localised holes less deeply than our study in r²SCAN, by up to 2 eV in the widest gaps."}, "notes": ["VASP then ran HSE06 on six of the defect's structures and on the perfect cell, with the atoms held. Those are the states that were stable in r²SCAN or might become so, and the hybrid hasn't tested any other charge. The valence-band top is the perfect cell's highest level, moved by r²SCAN's step from its k-point to the true top, and the gap of 5.0 eV is HSE06's by our DFT code.", "Only the nearest neighbours are listed, so longer bonds may be left out.", "The remaining notes are on the crystal's structure and ground state.", "The gap in r²SCAN is typically 20 to 30% too narrow, by our tests."], "caution": "Some of these results are doubtful; see the notes after them.", "structure": {"cell": {"a": 18.201, "b": 7.098, "c": 5.438}, "sites": [["Y", "4c", 0.0202, 0.25, 0.0251], ["Y", "4c", 0.2157, 0.25, 0.0289], ["Y", "8d", 0.0975, 0.0067, 0.531], ["Ge", "4c", 0.3205, 0.25, 0.491], ["O", "4c", 0.1215, 0.25, 0.2767], ["O", "4c", 0.1214, 0.25, 0.7764], ["O", "4c", 0.3356, 0.25, 0.8132], ["O", "4c", 0.4016, 0.25, 0.3114], ["O", "8d", 0.0095, 0.5258, 0.2575], ["O", "8d", 0.2261, 0.5557, 0.8645]], "relaxed_in": "r²SCAN", "starting_structure": "a guess, made by putting other elements into another crystal's structure, and relaxing or resizing it with learned potentials"}, "values": {"host_band_gap_eV": 5.0, "stable_charges": null, "transition_levels": [{"charges": "+1/0", "above_valence_band_eV": 0.76, "below_conduction_band_eV": 4.25}, {"charges": "0/-1", "above_valence_band_eV": null, "below_conduction_band_eV": null}, {"charges": "-1/-3", "above_valence_band_eV": null, "below_conduction_band_eV": null}]}, "ground_state": {"method": "r²SCAN", "program": "our DFT code", "energy_above_hull_meV_per_atom": 0, "magnetic_order": "none"}, "notes_on_the_results": {"notes": ["Charges from +1 to −3 were calculated, in a supercell of 104 atoms whose images lie 8.9 Å apart. There, at one mean-value k-point, away from Γ, VASP relaxed 47 defect structures with PBEsol, and then, with r²SCAN, the best at each charge that the defect held. A relaxation stops, often at its first step in the second functional, once it is predicted to gain under 4 meV more in the first or 8 meV in the second, and that gain is counted. One that runs out of steps may have up to 50 meV left. The size correction (after Kumagai and Oba) uses a static permittivity of 11.3 to 15.3 by axis. Of three sites it is on the one that is lowest at a charge of −3, by 0.10 and 1.28 eV in PBEsol. Its other charges were started only there, and on another site its levels may differ.", "The study in r²SCAN has these doubts. The closed shell at a charge of −1 came out unstable beside a stable open one, from whose structure it wasn't started. So a lower form or spin of it may have been missed, and its energy and levels aren't settled. With the Fermi level at the valence-band top, Ge on Y's site and a distant vacancy of Ge together cost 2.4 eV less, so there this vacancy may turn into such a pair. By this method a hole also traps itself in the perfect crystal, by 0.85 eV, so no more than the rest of its depth binds it to the defect. The hybrid ran only on its structures, so a level beside a charge of −1 isn't settled here either.", "As the Fermi level rises through the gap, the defect's charge seems to go from +1 to 0, then −1, then −3. (+1/0) lies 0.76 eV above the valence-band top and 4.25 eV below the conduction-band bottom. (0/−1) isn't settled, and came out 1.35 eV above the valence-band top and 3.65 eV below the conduction-band bottom. (−1/−3) isn't settled, and came out 1.45 eV above the valence-band top and 3.55 eV below the conduction-band bottom. It takes more than one electron at once, but there the charge −2 lies 0.01 eV higher, so near that a negative U isn't shown.", "Counting from the valence-band top, the study from r²SCAN's energies, in the same gap, has (+1/0) at 0.60 eV; (0/−2) unsettled at 1.13 eV; (−2/−3) at 1.82 eV. That study's energy at a charge of −2 isn't plain r²SCAN's, whose self-interaction tends to spread a carrier. The trapped hole's energy is taken from its orbital, as calculated in the same structure without that carrier. Not all of that study's levels are settled.", "At a charge of −3, its 7 nearest O (at first 2.18 to 2.52 Å away) move about 0.2 Å outwards. At a charge of −1, its 7 nearest O (at first 2.18 to 2.52 Å away) move by up to 0.3 Å outwards and 0.4 Å inwards, and two O have formed a bond of 1.52 Å. At a charge of 0, with one unpaired electron and 88% of the atoms' spin on two O, one O atom nearby moves 1.2 Å towards the site, and then has 1 O at 1.36 Å. At a charge of +1, one O atom nearby moves 2.3 Å towards the site, and then has 1 Ge at 1.70 Å and 1 Y at 2.29 Å, while 2 other O atoms move 1.6 to 2.0 Å, and 3 atoms have between them formed 2 O–O bonds of 1.44 to 1.48 Å.", "At a charge of +1, HSE06 leaves a force of 1.6 eV/Å, net of any in the perfect cell, on an atom, so that state might gain up to some tenths of an eV by relaxing. With self-interaction taken out, the study in r²SCAN traps a hole 1.82 eV from the valence-band top, at a charge of −2. Methods can differ by half an eV or more on such a carrier, even on one structure.", "At a charge of +1 and 0 at least one starting structure didn't settle, or rearranged the whole cell, and is left out. At a charge of −1 or above, the vacancy's holes can bond the anions around it in many ways. So further starting structures brought those anions together, or moved one towards the empty site. The most promising new structures, if any, were also relaxed in r²SCAN, and count where it finds them clearly lower. A still lower one isn't ruled out.", "In the study in r²SCAN, the last hole at a charge of +1 is bound hardly more deeply, if at all, than one that traps itself in the perfect crystal, which gains 0.85 eV with its self-interaction avoided. So it may belong or pass to the host, and that charge may not be stable. HSE06 often makes so wide a gap too narrow, by a few tenths of an eV or, in the widest, by over 2 eV, so levels may lie further from one edge or both than is given, and one just inside the true gap may be missed."]}, "run_times": {"this_property": ["Our DFT code, r²SCAN single point (52 atoms, 16 k-points): 28 s on 4 vCPUs (Intel Xeon).", "Our DFT code, HSE06 single point with band energies (52 atoms, 12 k-points, bands at 1 k-point): 2.0 min on 32 vCPUs (AMD EPYC).", "Our DFT code, r²SCAN single point with band energies (52 atoms, 24 k-points, bands at 4 k-points): 14 s on 16 vCPUs (AMD EPYC).", "Our DFT code, r²SCAN DFPT Γ-point phonons, permittivity and Born charges with their ground state (52 atoms, 16 k-points, further k-points of its own for the field's response): 5.3 min on 16 vCPUs (Intel Xeon).", "pydefect, finite-size charge corrections, 62 runs: 2 to 6 s each on 4 vCPUs, summing to 3.1 min.", "Its runs, timed or not, include those on the perfect crystal, and the semilocal search for the defect's structures."]}}